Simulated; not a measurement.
{"material": "amorphous Pr₀.₆Ga₀.₄O₁.₅ on Si", "family": "amorphous insulators on silicon, germanium and other cubic channels", "design": {"channel": "Si", "host": "Pr", "guest": "Ga", "share": 0.4, "nitrogen": 0}, "what": "one periodic stack of amorphous Pr₀.₆Ga₀.₄O₁.₅ and Si(001), with two interfaces", "formula": "Ga18Pr28O85Si88", "method": "A stack is periodic, with two abrupt interfaces on Si(001), and has no native oxide, interlayer, hydrogen or fixed charge. The insulator has just enough extra anions to take the electrons of the faces' cut bonds. The insulator was melted and quenched between the faces by the learned potential PET-MAD, with every mass set to 25 u, under restraints that keep the channel whole, its back bonds free of anions, the anions apart and the film unpolarised. Then r²SCAN relaxed it for up to about eight steps at one k-point, with the channel's inner planes held, and lined up the two sides by the potentials at their atoms. The insulator's edges are medians over 6 cells of the glass alone, which PET-MAD quenched and r²SCAN relaxed. They are from PBE0 with 1/ε∞ of exact exchange, in one snapshot of PET-MAD's zero-point and 300 K vibrations. The channel's edges are HSE06's at r²SCAN's lattice, with the valence edge raised as spin–orbit coupling raises r²SCAN's. The code is our DFT code, but for the channel's lattice and spin–orbit shift and the glass's ε∞, which are VASP's.", "check_against_measurements": {"summary": "This method failed its check, against internal photoemission from one group on 12 channels and photoemission from seven groups on silicon. Between channels, a change in the insulator's conduction edge over the channel's valence edge was 0.68 eV off (root mean square), where 0.5 was allowed and predicting no change gives 0.70. A change of insulator was 0.69 eV off for electrons, against 0.64, and 0.87 for holes, against 0.92. Without silica, both were about twice as far off as predicting no change. Against internal photoemission, the conduction edges of insulators other than silica lay 0.5 eV too low on silicon, on average, and 0.5 eV too high on germanium. Barriers for holes were 0.7 eV too high on average, and Al₂O₃'s and HfO₂'s on silicon 0.9 to 2.3 eV too high. Nine of the alloy channels weren't compared, SiGe among them. The channel's gap, which the barrier for electrons subtracts, is unchecked, as are the density, the permittivity and the bonds.", "properties": {}}, "known_limit": "Where our DFT code holds a lanthanide's 4f shell in the core, it uses pslibrary's PAW files with an added f projector. That projector was set by agreement with VASP, so a repeat in VASP isn't wholly independent.", "caveats": ["The potential feels no long-range field, and it sets where the ions near the interface end up, and so the interface's dipole. Melting eight pairs again in r²SCAN moved their mean barriers by up to 0.7 eV, and the standard errors leave that out.", "A stack has a gap if r²SCAN gives it over 0.3 eV at its one k-point. The others are averaged in, and the mean is unsound if they are the majority.", "The learned potential treated Pr as La. DFT has Pr with its 4f shell in the core, so the edges leave out any 4f levels.", "By our own rule, a cell is partly crystallised if its cations' strongest Bragg peak is over half a perfect crystal's. Glassy ones have 0.15 to 0.4 of it, and some lie between.", "The hybrid's gaps of these glasses can miss those of real films by about 2 eV either way. Silica's is 9.9 eV against a measured 8.9 (Afanas'ev and Stesmans, 2000)."], "this_stack": {"electron_barrier_ev": 1.351, "hole_barrier_ev": 2.613, "r2scan_gap_at_one_k_point_ev": 1.242}, "mean_of_all_stacks": {"electron_barrier_ev": 1.51, "hole_barrier_ev": 2.455, "percent_with_a_gap": 60.0}, "partly_crystallised": false, "strongest_bragg_peak_of_the_cations": 0.227, "mean_atom_of_the_channel_faces": {"bonds_to_insulator_anions": 2.0, "bonds_to_insulator_cations": 0.0, "bonds_along_the_face": 0.0, "share_with_under_four_bonds": 0.0}, "largest_force_left_ev_angstrom": 0.159, "quench_ps": 13.8, "structure_from_learned_potential": {"lattice_angstrom": [[10.88, 0.0, 0.0], [0.0, 10.88, 0.0], [0.0, 0.0, 32.307]], "sites_fractional": [["Si", 0.9825, 0.9683, 0.4175], ["Si", 0.292, 0.2719, 0.42], ["Si", 0.0194, 0.5197, 0.4225], ["Si", 0.2225, 0.7329, 0.4265], ["Si", 0.5214, 0.0135, 0.4194], ["Si", 0.7287, 0.2217, 0.4235], ["Si", 0.4807, 0.4952, 0.4214], ["Si", 0.7723, 0.7629, 0.4171], ["Si", 0.1333, 0.3769, 0.3801], ["Si", 0.3852, 0.126, 0.3771], ["Si", 0.1279, 0.8678, 0.378], ["Si", 0.3678, 0.6314, 0.3812], ["Si", 0.628, 0.3779, 0.3829], ["Si", 0.874, 0.1214, 0.3782], ["Si", 0.6262, 0.8714, 0.3781], ["Si", 0.8813, 0.6209, 0.3778], ["Si", 0.0027, 0.2509, 0.338], ["Si", 0.2511, 0.0015, 0.3375], ["Si", 0.001, 0.7489, 0.3355], ["Si", 0.2517, 0.5035, 0.3368], ["Si", 0.5061, 0.2558, 0.3367], ["Si", 0.7493, 0.998, 0.3359], ["Si", 0.4973, 0.7485, 0.3376], ["Si", 0.75, 0.4981, 0.3379], ["Si", 0.125, 0.125, 0.2947], ["Si", 0.375, 0.375, 0.2947], ["Si", 0.125, 0.625, 0.2947], ["Si", 0.375, 0.875, 0.2947], ["Si", 0.625, 0.125, 0.2947], ["Si", 0.875, 0.375, 0.2947], ["Si", 0.625, 0.625, 0.2947], ["Si", 0.875, 0.875, 0.2947], ["Si", 0.0, 0.0, 0.2526], ["Si", 0.25, 0.25, 0.2526], ["Si", 0.0, 0.5, 0.2526], ["Si", 0.25, 0.75, 0.2526], ["Si", 0.5, 0.0, 0.2526], ["Si", 0.75, 0.25, 0.2526], ["Si", 0.5, 0.5, 0.2526], ["Si", 0.75, 0.75, 0.2526], ["Si", 0.125, 0.375, 0.2105], ["Si", 0.375, 0.125, 0.2105], ["Si", 0.125, 0.875, 0.2105], ["Si", 0.375, 0.625, 0.2105], ["Si", 0.625, 0.375, 0.2105], ["Si", 0.875, 0.125, 0.2105], ["Si", 0.625, 0.875, 0.2105], ["Si", 0.875, 0.625, 0.2105], ["Si", 0.0, 0.25, 0.1684], ["Si", 0.25, 0.0, 0.1684], ["Si", 0.0, 0.75, 0.1684], ["Si", 0.25, 0.5, 0.1684], ["Si", 0.5, 0.25, 0.1684], ["Si", 0.75, 0.0, 0.1684], ["Si", 0.5, 0.75, 0.1684], ["Si", 0.75, 0.5, 0.1684], ["Si", 0.125, 0.125, 0.1263], ["Si", 0.375, 0.375, 0.1263], ["Si", 0.125, 0.625, 0.1263], ["Si", 0.375, 0.875, 0.1263], ["Si", 0.625, 0.125, 0.1263], ["Si", 0.875, 0.375, 0.1263], ["Si", 0.625, 0.625, 0.1263], ["Si", 0.875, 0.875, 0.1263], ["Si", 0.9998, 0.0007, 0.0827], ["Si", 0.2513, 0.2468, 0.0816], ["Si", 0.0049, 0.4951, 0.0835], ["Si", 0.2469, 0.7521, 0.0847], ["Si", 0.4986, 0.0002, 0.0833], ["Si", 0.7526, 0.2472, 0.0849], ["Si", 0.5019, 0.4981, 0.0844], ["Si", 0.7491, 0.7504, 0.0834], ["Si", 0.1261, 0.3676, 0.0378], ["Si", 0.3748, 0.1202, 0.0381], ["Si", 0.1253, 0.877, 0.0402], ["Si", 0.3707, 0.6211, 0.0446], ["Si", 0.6287, 0.3723, 0.0434], ["Si", 0.8754, 0.1259, 0.0405], ["Si", 0.6245, 0.8762, 0.0405], ["Si", 0.8769, 0.6228, 0.0433], ["Si", 0.9746, 0.2668, 0.9952], ["Si", 0.2656, 0.9754, 0.9948], ["Si", 0.0205, 0.7272, 0.0014], ["Si", 0.2353, 0.5176, 0.9992], ["Si", 0.5258, 0.2311, 0.0008], ["Si", 0.7314, 0.0243, 0.9983], ["Si", 0.4711, 0.7644, 0.0041], ["Si", 0.7729, 0.4771, 0.0022], ["O", 0.3795, 0.6369, 0.6764], ["O", 0.4992, 0.4092, 0.591], ["O", 0.013, 0.2393, 0.5217], ["O", 0.5144, 0.7051, 0.9602], ["Ga", 0.9784, 0.8594, 0.593], ["O", 0.7363, 0.7154, 0.4637], ["O", 0.7008, 0.463, 0.6955], ["O", 0.1662, 0.4963, 0.8497], ["O", 0.6352, 0.9403, 0.5494], ["O", 0.0692, 0.9076, 0.8063], ["O", 0.7769, 0.9679, 0.9547], ["Pr", 0.1669, 0.7352, 0.6822], ["Pr", 0.683, 0.0016, 0.88], ["O", 0.4212, 0.3752, 0.8794], ["Ga", 0.6516, 0.6052, 0.4959], ["O", 0.3337, 0.7629, 0.7639], ["Ga", 0.9443, 0.936, 0.7684], ["Pr", 0.4668, 0.3672, 0.5211], ["O", 0.1641, 0.658, 0.6103], ["Ga", 0.3667, 0.9143, 0.7387], ["O", 0.2056, 0.4058, 0.6311], ["Ga", 0.3451, 0.5056, 0.7103], ["O", 0.9744, 0.6387, 0.6835], ["O", 0.9609, 0.3999, 0.8829], ["Ga", 0.6355, 0.8691, 0.7721], ["O", 0.6319, 0.132, 0.9877], ["O", 0.5509, 0.9143, 0.8193], ["O", 0.8492, 0.0625, 0.655], ["O", 0.7825, 0.4943, 0.6051], ["O", 0.8112, 0.4497, 0.8066], ["O", 0.9734, 0.6257, 0.8355], ["O", 0.7117, 0.5379, 0.9618], ["O", 0.039, 0.0157, 0.4611], ["O", 0.0172, 0.4783, 0.5611], ["O", 0.4578, 0.956, 0.4589], ["O", 0.6797, 0.7024, 0.5442], ["O", 0.2207, 0.1518, 0.6362], ["Pr", 0.0875, 0.565, 0.912], ["Pr", 0.6013, 0.643, 0.7003], ["Pr", 0.508, 0.4963, 0.9306], ["O", 0.2181, 0.0512, 0.5557], ["Pr", 0.8206, 0.8911, 0.5128], ["O", 0.1848, 0.5213, 0.7254], ["O", 0.5216, 0.1527, 0.85], ["Ga", 0.1035, 0.374, 0.7347], ["O", 0.2781, 0.4944, 0.9514], ["O", 0.2735, 0.9274, 0.6923], ["O", 0.8783, 0.3808, 0.9855], ["O", 0.3897, 0.3787, 0.4369], ["Pr", 0.366, 0.1691, 0.9057], ["Pr", 0.1602, 0.2647, 0.5706], ["O", 0.5955, 0.7151, 0.6215], ["O", 0.4621, 0.1617, 0.5334], ["O", 0.3557, 0.0551, 0.7718], ["O", 0.0859, 0.9045, 0.633], ["Pr", 0.1445, 0.1396, 0.8037], ["Pr", 0.0417, 0.9265, 0.8997], ["Pr", 0.1648, 0.7133, 0.8172], ["Ga", 0.2661, 0.2865, 0.6655], ["Ga", 0.8854, 0.7785, 0.6814], ["Ga", 0.9513, 0.2355, 0.8965], ["Pr", 0.9954, 0.4776, 0.6363], ["O", 0.2099, 0.2457, 0.719], ["O", 0.3018, 0.999, 0.8572], ["O", 0.9593, 0.2616, 0.6049], ["Ga", 0.3201, 0.4347, 0.8385], ["O", 0.7948, 0.8858, 0.7886], ["O", 0.6375, 0.2761, 0.781], ["O", 0.4109, 0.3655, 0.6827], ["O", 0.87, 0.8735, 0.4328], ["Ga", 0.4329, 0.0321, 0.8232], ["O", 0.9015, 0.998, 0.5688], ["O", 0.796, 0.1875, 0.881], ["O", 0.6257, 0.116, 0.4327], ["O", 0.9738, 0.7597, 0.9547], ["O", 0.4789, 0.2911, 0.9577], ["Ga", 0.7412, 0.6535, 0.5991], ["Pr", 0.8474, 0.367, 0.5405], ["Pr", 0.8072, 0.3289, 0.7444], ["O", 0.6111, 0.6969, 0.7763], ["O", 0.8564, 0.837, 0.8833], ["Pr", 0.2766, 0.0006, 0.4923], ["O", 0.1217, 0.6224, 0.437], ["Pr", 0.7437, 0.7534, 0.9445], ["O", 0.9723, 0.1008, 0.7547], ["O", 0.7963, 0.2517, 0.4664], ["O", 0.0609, 0.1331, 0.869], ["O", 0.1224, 0.6184, 0.9897], ["Pr", 0.3612, 0.5681, 0.6055], ["O", 0.9769, 0.7795, 0.5419], ["O", 0.0336, 0.3477, 0.7858], ["O", 0.7335, 0.8063, 0.7003], ["O", 0.5131, 0.5662, 0.4645], ["O", 0.7083, 0.1933, 0.5832], ["O", 0.3908, 0.7855, 0.5698], ["Pr", 0.6488, 0.9992, 0.6713], ["O", 0.62, 0.1927, 0.6955], ["Pr", 0.6616, 0.3339, 0.8489], ["O", 0.3084, 0.3041, 0.8028], ["Pr", 0.4038, 0.8347, 0.9045], ["O", 0.0102, 0.2119, 0.9503], ["Ga", 0.5731, 0.0911, 0.5675], ["O", 0.245, 0.7892, 0.4716], ["O", 0.4948, 0.0082, 0.9179], ["Pr", 0.0143, 0.2385, 0.4565], ["Pr", 0.0477, 0.0844, 0.6846], ["O", 0.9814, 0.3382, 0.6966], ["O", 0.9901, 0.876, 0.7146], ["O", 0.4604, 0.5116, 0.7512], ["O", 0.6506, 0.5306, 0.8764], ["Ga", 0.5542, 0.806, 0.572], ["Ga", 0.9761, 0.4537, 0.8278], ["O", 0.2399, 0.2082, 0.4619], ["Pr", 0.2986, 0.9606, 0.6126], ["O", 0.376, 0.6037, 0.8331], ["Ga", 0.8598, 0.1267, 0.6025], ["O", 0.5348, 0.9118, 0.728], ["O", 0.8534, 0.771, 0.621], ["Pr", 0.1308, 0.6232, 0.5334], ["O", 0.9688, 0.4585, 0.4644], ["O", 0.6711, 0.4524, 0.5142], ["O", 0.2847, 0.4672, 0.5417], ["O", 0.3662, 0.8616, 0.9859], ["O", 0.1734, 0.7554, 0.8875], ["O", 0.2231, 0.0097, 0.9482], ["Ga", 0.4496, 0.6494, 0.7858], ["O", 0.6153, 0.7903, 0.8905], ["Pr", 0.4583, 0.2545, 0.7502], ["Pr", 0.6269, 0.3399, 0.6416], ["Pr", 0.7588, 0.674, 0.8379], ["O", 0.5085, 0.0311, 0.617]]}, "structure_after_r2scan": {"lattice_angstrom": [[10.88, 0.0, 0.0], [0.0, 10.88, 0.0], [0.0, 0.0, 32.307]], "sites_fractional": [["Si", 0.9791, 0.9706, 0.4186], ["Si", 0.2881, 0.2723, 0.4208], ["Si", 0.0214, 0.5188, 0.4192], ["Si", 0.2228, 0.7357, 0.4252], ["Si", 0.5148, 0.0196, 0.4219], ["Si", 0.7251, 0.223, 0.4251], ["Si", 0.4787, 0.4937, 0.4222], ["Si", 0.7726, 0.7657, 0.4195], ["Si", 0.1332, 0.3745, 0.3789], ["Si", 0.3842, 0.1293, 0.3773], ["Si", 0.125, 0.8711, 0.3782], ["Si", 0.3695, 0.632, 0.3815], ["Si", 0.6261, 0.3772, 0.3837], ["Si", 0.8698, 0.1227, 0.3792], ["Si", 0.6223, 0.8733, 0.3812], ["Si", 0.8781, 0.624, 0.3782], ["Si", 0.0006, 0.2488, 0.3378], ["Si", 0.2511, 0.0026, 0.3376], ["Si", 0.0008, 0.7493, 0.3355], ["Si", 0.2527, 0.5041, 0.3367], ["Si", 0.5058, 0.2564, 0.3365], ["Si", 0.7468, 0.996, 0.3369], ["Si", 0.499, 0.7498, 0.338], ["Si", 0.7487, 0.4978, 0.3381], ["Si", 0.125, 0.125, 0.2947], ["Si", 0.375, 0.375, 0.2947], ["Si", 0.125, 0.625, 0.2947], ["Si", 0.375, 0.875, 0.2947], ["Si", 0.625, 0.125, 0.2947], ["Si", 0.875, 0.375, 0.2947], ["Si", 0.625, 0.625, 0.2947], ["Si", 0.875, 0.875, 0.2947], ["Si", 0.0, 0.0, 0.2526], ["Si", 0.25, 0.25, 0.2526], ["Si", 0.0, 0.5, 0.2526], ["Si", 0.25, 0.75, 0.2526], ["Si", 0.5, 0.0, 0.2526], ["Si", 0.75, 0.25, 0.2526], ["Si", 0.5, 0.5, 0.2526], ["Si", 0.75, 0.75, 0.2526], ["Si", 0.125, 0.375, 0.2105], ["Si", 0.375, 0.125, 0.2105], ["Si", 0.125, 0.875, 0.2105], ["Si", 0.375, 0.625, 0.2105], ["Si", 0.625, 0.375, 0.2105], ["Si", 0.875, 0.125, 0.2105], ["Si", 0.625, 0.875, 0.2105], ["Si", 0.875, 0.625, 0.2105], ["Si", 0.0, 0.25, 0.1684], ["Si", 0.25, 0.0, 0.1684], ["Si", 0.0, 0.75, 0.1684], ["Si", 0.25, 0.5, 0.1684], ["Si", 0.5, 0.25, 0.1684], ["Si", 0.75, 0.0, 0.1684], ["Si", 0.5, 0.75, 0.1684], ["Si", 0.75, 0.5, 0.1684], ["Si", 0.125, 0.125, 0.1263], ["Si", 0.375, 0.375, 0.1263], ["Si", 0.125, 0.625, 0.1263], ["Si", 0.375, 0.875, 0.1263], ["Si", 0.625, 0.125, 0.1263], ["Si", 0.875, 0.375, 0.1263], ["Si", 0.625, 0.625, 0.1263], ["Si", 0.875, 0.875, 0.1263], ["Si", 0.9996, 0.0007, 0.0823], ["Si", 0.2503, 0.2481, 0.0819], ["Si", 0.0049, 0.4967, 0.0841], ["Si", 0.2453, 0.7537, 0.0836], ["Si", 0.4963, 0.0016, 0.0837], ["Si", 0.7538, 0.2451, 0.0852], ["Si", 0.4997, 0.5001, 0.0851], ["Si", 0.7475, 0.7524, 0.084], ["Si", 0.1246, 0.3704, 0.0383], ["Si", 0.3729, 0.1224, 0.0383], ["Si", 0.1214, 0.8778, 0.038], ["Si", 0.3718, 0.6231, 0.0437], ["Si", 0.6264, 0.372, 0.0463], ["Si", 0.8746, 0.1239, 0.0395], ["Si", 0.6216, 0.8772, 0.0413], ["Si", 0.8769, 0.626, 0.0451], ["Si", 0.9703, 0.2731, 0.9961], ["Si", 0.2642, 0.9808, 0.9937], ["Si", 0.0138, 0.7256, 0.9996], ["Si", 0.2334, 0.5206, 0.9995], ["Si", 0.5258, 0.2344, 0.0023], ["Si", 0.7256, 0.0215, 0.9985], ["Si", 0.4709, 0.7692, 0.0031], ["Si", 0.7683, 0.4812, 0.0069], ["O", 0.3584, 0.6536, 0.6716], ["O", 0.4782, 0.4515, 0.5904], ["O", 0.0004, 0.2307, 0.5233], ["O", 0.513, 0.7171, 0.9579], ["Ga", 0.0039, 0.8157, 0.5969], ["O", 0.7402, 0.7129, 0.4657], ["O", 0.6758, 0.5085, 0.6888], ["O", 0.1852, 0.5081, 0.8531], ["O", 0.6336, 0.9474, 0.5513], ["O", 0.0728, 0.9031, 0.8148], ["O", 0.7618, 0.9597, 0.955], ["Pr", 0.1558, 0.7486, 0.6861], ["Pr", 0.6805, 0.0171, 0.8815], ["O", 0.4465, 0.393, 0.8786], ["Ga", 0.6535, 0.6051, 0.4976], ["O", 0.3333, 0.7836, 0.7635], ["Ga", 0.962, 0.9368, 0.7723], ["Pr", 0.4578, 0.3875, 0.5226], ["O", 0.1184, 0.6768, 0.6131], ["Ga", 0.3648, 0.937, 0.7384], ["O", 0.1869, 0.4271, 0.6322], ["Ga", 0.3344, 0.5234, 0.7074], ["O", 0.9642, 0.6451, 0.6912], ["O", 0.9653, 0.4111, 0.8827], ["Ga", 0.6521, 0.8848, 0.7649], ["O", 0.6342, 0.1378, 0.9898], ["O", 0.5834, 0.9595, 0.8108], ["O", 0.8604, 0.0563, 0.6611], ["O", 0.7687, 0.4898, 0.6052], ["O", 0.8078, 0.4802, 0.806], ["O", 0.9815, 0.6356, 0.8389], ["O", 0.6988, 0.5481, 0.9694], ["O", 0.0393, 0.0193, 0.4616], ["O", 0.9948, 0.4697, 0.5604], ["O", 0.4407, 0.9721, 0.4609], ["O", 0.6761, 0.708, 0.5456], ["O", 0.2181, 0.1684, 0.6374], ["Pr", 0.0911, 0.5762, 0.9111], ["Pr", 0.5724, 0.6869, 0.695], ["Pr", 0.5088, 0.5055, 0.9345], ["O", 0.2297, 0.0713, 0.5551], ["Pr", 0.8239, 0.8872, 0.519], ["O", 0.1804, 0.5407, 0.729], ["O", 0.5322, 0.1695, 0.853], ["Ga", 0.0873, 0.3961, 0.7358], ["O", 0.2797, 0.4992, 0.952], ["O", 0.2601, 0.9478, 0.6947], ["O", 0.8716, 0.3858, 0.9884], ["O", 0.3841, 0.3805, 0.4386], ["Pr", 0.3761, 0.1815, 0.9049], ["Pr", 0.1469, 0.2748, 0.5723], ["O", 0.5976, 0.7288, 0.6225], ["O", 0.49, 0.1962, 0.5408], ["O", 0.3618, 0.0805, 0.7708], ["O", 0.092, 0.91, 0.6347], ["Pr", 0.1558, 0.1649, 0.8047], ["Pr", 0.0448, 0.9297, 0.8892], ["Pr", 0.1767, 0.7087, 0.8174], ["Ga", 0.2497, 0.3071, 0.666], ["Ga", 0.878, 0.786, 0.6856], ["Ga", 0.9539, 0.2462, 0.8963], ["Pr", 0.9773, 0.4974, 0.6367], ["O", 0.1941, 0.268, 0.7195], ["O", 0.3195, 0.0163, 0.8553], ["O", 0.9598, 0.2569, 0.6087], ["Ga", 0.3374, 0.4514, 0.8396], ["O", 0.8097, 0.8802, 0.786], ["O", 0.6213, 0.3201, 0.7832], ["O", 0.3982, 0.3803, 0.6818], ["O", 0.8686, 0.8768, 0.4359], ["Ga", 0.4496, 0.0547, 0.8207], ["O", 0.9056, 0.9803, 0.5744], ["O", 0.7959, 0.2052, 0.8821], ["O", 0.6236, 0.1168, 0.436], ["O", 0.9641, 0.7486, 0.9526], ["O", 0.4783, 0.3004, 0.9603], ["Ga", 0.7347, 0.6527, 0.5994], ["Pr", 0.8304, 0.3441, 0.5465], ["Pr", 0.772, 0.3901, 0.7387], ["O", 0.6125, 0.7166, 0.7735], ["O", 0.8493, 0.849, 0.8802], ["Pr", 0.2516, 0.9982, 0.4911], ["O", 0.1237, 0.6215, 0.4342], ["Pr", 0.7363, 0.7457, 0.9359], ["O", 0.0081, 0.0951, 0.7585], ["O", 0.7932, 0.259, 0.4675], ["O", 0.0635, 0.1432, 0.8691], ["O", 0.1188, 0.6182, 0.9896], ["Pr", 0.3219, 0.5919, 0.6003], ["O", 0.984, 0.7672, 0.5411], ["O", 0.04, 0.3628, 0.7895], ["O", 0.7289, 0.8368, 0.7021], ["O", 0.5143, 0.5628, 0.4656], ["O", 0.7144, 0.1892, 0.5948], ["O", 0.3852, 0.799, 0.5753], ["Pr", 0.6531, 0.0376, 0.6736], ["O", 0.6277, 0.2341, 0.698], ["Pr", 0.6671, 0.3567, 0.8508], ["O", 0.3185, 0.3192, 0.8052], ["Pr", 0.4008, 0.8536, 0.905], ["O", 0.0096, 0.2265, 0.9508], ["Ga", 0.5799, 0.0973, 0.5724], ["O", 0.2383, 0.7861, 0.4715], ["O", 0.4992, 0.0268, 0.9223], ["Pr", 0.0085, 0.2413, 0.4578], ["Pr", 0.0606, 0.0803, 0.6879], ["O", 0.9587, 0.3735, 0.7002], ["O", 0.9961, 0.8773, 0.7177], ["O", 0.4558, 0.5367, 0.7461], ["O", 0.6723, 0.5594, 0.8846], ["Ga", 0.5504, 0.8162, 0.5745], ["Ga", 0.9686, 0.4672, 0.828], ["O", 0.2324, 0.2072, 0.4619], ["Pr", 0.2957, 0.9786, 0.6135], ["O", 0.388, 0.6187, 0.8308], ["Ga", 0.8735, 0.1119, 0.6076], ["O", 0.53, 0.927, 0.7238], ["O", 0.8601, 0.7494, 0.6234], ["Pr", 0.093, 0.5938, 0.5168], ["O", 0.9814, 0.4651, 0.4644], ["O", 0.6681, 0.4543, 0.5179], ["O", 0.2588, 0.4742, 0.5394], ["O", 0.3638, 0.8657, 0.9865], ["O", 0.1869, 0.7648, 0.8871], ["O", 0.2286, 0.0171, 0.9466], ["Ga", 0.4526, 0.6689, 0.7827], ["O", 0.6006, 0.8107, 0.8839], ["Pr", 0.4512, 0.2816, 0.7488], ["Pr", 0.6071, 0.3698, 0.639], ["Pr", 0.762, 0.6963, 0.8338], ["O", 0.5085, 0.0347, 0.6207]]}, "definitions": "The barrier for holes is the channel's valence edge less the insulator's, and that for electrons is the insulator's conduction edge less the channel's. By our own rule, the glass's valence edge passes over one filled level for every 20 anions, which in oxides usually puts it 0.2 to 0.7 eV under the highest, and with nitrogen can put it further. Its conduction edge passes over up to as many empty levels that are spread over fewer than ten atoms.", "run_times": ["r²SCAN and HSE06 on the channel's crystal in our DFT code (8 atoms): 26 s on 16 vCPUs (Intel Xeon).", "melt, quench and vibrations of the glass with PET-MAD, 6 runs (100 atoms): 980 to 1,874 s each on 4 vCPUs (AMD EPYC, Intel Xeon).", "r²SCAN relaxation of the glass in our DFT code, 6 runs (100 atoms): 246 to 1,194 s each on 16 vCPUs (Intel Xeon).", "levels of the glass in our DFT code, once with HSE06 and twice with dielectric-dependent PBE0, 6 runs (100 atoms): 304 to 681 s each on 16 vCPUs (AMD EPYC, Intel Xeon).", "melt and quench of the insulator on the channel with PET-MAD, 10 runs (219 atoms): 520 to 1,505 s each on 16 vCPUs (AMD EPYC, Intel Xeon).", "r²SCAN relaxation of the stack in our DFT code, 10 runs (219 atoms): 236 to 519 s each on 16 vCPUs (Intel Xeon)."]}